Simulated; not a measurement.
{"formula": "TbMg2", "space_group": "P6_3/mmc", "property": "Bader charges", "method": {"name": "r²SCAN, with Bader's analysis of the density", "program": "our DFT code", "known_error": "In our tests on ten compounds of lanthanides with 4f in the core, our DFT code's charge on the lanthanide was 0.03 to 0.08 e higher than VASP's, and no other element's differed by more."}, "notes": ["A Bader charge is not an oxidation state: in a salt it's usually smaller, and in an alloy it also counts how the atoms share the space.", "Our own script averages the atoms' charges, and gives any maximum of the density on a bond between two like atoms of a non-metal or metalloid to those atoms.", "Electrons between the atoms, as in an electride, count as an atom's unless the density has a maximum there.", "The remaining notes are on the crystal's structure and ground state.", "Tb is calculated as trivalent, with its 4f electrons held in the core, so their moment and levels are left out. Its PAW file is pslibrary's, regenerated with an added f projector that was set by agreement with VASP."], "caution": "Some of these results are doubtful; see the notes after them.", "structure": {"cell": {"a": 6.052, "c": 9.829}, "sites": [["Tb", "4f", "1/3", "2/3", 0.0655], ["Mg", "2a", 0, 0, 0], ["Mg", "6h", 0.829, 0.658, 0.25]], "relaxed_in": "r²SCAN", "starting_structure": "a measured one from the Crystallography Open Database"}, "values": {"mean_charges_e": {"Tb": 0.86, "Mg": null}, "mean_basin_volumes_Å3": {"Tb": 26.9, "Mg": 23.8}, "electrons_outside_the_atoms_per_formula_unit": null}, "ground_state": {"method": "r²SCAN", "program": "our DFT code", "energy_above_hull_meV_per_atom": 5, "magnetic_order_without_4f_moments": "none"}, "notes_on_the_results": {"notes": ["The density has maxima away from the nuclei, whose 0.37 electrons per formula unit belong to no atom.", "Some are so faint that a small change of the density could remove them. Mg has −0.25 e with them and about −0.43 without, so its charge is not settled.", "The basins leave out 4% of the cell, where the density is under 0.001 electrons per bohr³ or belongs to no atom."]}, "run_times": {"this_property": ["Our DFT code, r²SCAN single point with Bader charges (12 atoms, 320 k-points): 33 s on 4 vCPUs (AMD EPYC)."]}}